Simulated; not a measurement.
{"material": "P4/mmm MnPt(101) on P2₁/c MoO₂(010)", "family": "joints between two conductors", "design": {"substrate": "MoO2", "film": "MnPt", "fit": 1}, "method": "One abrupt interface between two stoichiometric slabs in vacuum, at 0 K, with the film strained to the substrate. Indices are on the axes of each space group's standard setting. Each crystal was relaxed beforehand in r²SCAN+rVV10 in VASP. The learned potential PET-MAD ranked its faces and endings, and with D3 chose the arrangement, and but for magnetic metals and some other magnets set the film's thinning and inner displacements and each slab's far face, which DFT holds as they are. r²SCAN+rVV10 in our DFT code (PAW, 480 eV, dipole correction) relaxed up to 6 Å on each side of the interface, and the same atoms of each slab alone, for up to three pairs of endings. The values are those of the pair with the highest work of separation less the cost of its two cuts, which is the potential's less what the bare slabs gain in DFT.", "check_against_measurements": {"summary": "The works were compared with published values for 30 pairs. The 6 pairs of solid elements, whose values rest on estimated surface energies, were 0.27 J/m² off (root mean square), but the 24 of a metal on a carbide, nitride or boride, mostly measured as liquid drops and then raised by 28% (the median by which the solid metals' calculated surface energies exceed their liquids' measured surface tensions), were 1.3 J/m² too high on average, and their differences hardly beat predicting none (1.15 against 1.26 J/m²). The work functions of 41 faces, nearly all of elements, were 0.31 eV off, and 0.11 eV too low on average. Works between other compounds, and the distance, are unchecked. About a fifth of the library was added after this comparison: most of its magnets, ordered alloys and semimetals, every crystal of over 24 atoms, and those with Pr, Nd or a noble gas.", "properties": {"work of separation": {"bar": "missed, with an error in a change of 1.18 J/m², against a bar of 0.45 and 1.44 for predicting no change", "least_change_taken_as_resolved": "1.45 J/m²"}, "contact potential": {"bar": "missed, with an error in a change of 0.41 eV, against a bar of 0.30 and 0.82 for predicting no change", "least_change_taken_as_resolved": "0.45 eV"}}}, "warnings": ["r²SCAN often makes a magnetic metal's moments too large, as it may MnPt's.", "MoO₂ is taken to have no magnetic order, and so has no spin here, whether or not r²SCAN would give it a moment.", "Nothing tests how far the two crystals would react in time, or whether this interface could be grown. Other faces, endings or oxygen contents can give very different values."], "substrate": {"formula": "MoO2", "space_group": "P2_1/c", "lattice_lengths_A": [5.534, 4.865, 5.636], "face": "(010)", "cells_in_the_ending": 1, "outer_planes_before_relaxing": "O₂, Mo₂ at 1.1 Å, O₂ at 2.1 Å, O₂ at 2.5 Å", "on_the_relaxed_bare_face": "each element's outermost atom lies at a depth of 0.0 Å for O and 1.3 Å for Mo", "bare_work_function_eV": 6.13}, "film": {"formula": "MnPt", "space_group": "P4/mmm", "lattice_lengths_A": [2.826, 2.826, 3.649], "face": "(101)", "cells_in_the_ending": 1, "outer_planes_before_relaxing": "Mn₂Pt₂, Mn₂Pt₂ at 2.2 Å", "on_the_relaxed_bare_face": "each element's outermost atom lies at a depth of 0.0 Å for Mn and 0.1 Å for Pt", "note": "The lattice lengths are the unstrained crystal's, and the bare levels the strained film's.", "bare_work_function_eV": 4.96}, "fit": "1 cell of MnPt(101) on 1 of MoO₂(010), with [11-1] along [100], in 27.0 Å² and 54 atoms; the film is strained by +3.7% and −0.3% in the plane and −1.8% along its normal", "values": {"work_of_separation_J_per_m2": 1.54, "shortest_distance_across_A": 1.94, "contact_potential_eV": -1.17}, "standard_errors": {}, "definitions": {"work_of_separation_J_per_m2": "The energy to part the interface into two relaxed slabs, with the film still strained.", "shortest_distance_across_A": "The shortest distance between an atom of the substrate and one of the film.", "contact_potential_eV": "The film's work function less the substrate's, on the bare faces that join."}, "search": ["the learned potential PET-MAD, with D3's dispersion, relaxed 32 placings, and has a work of separation of 2.12 J/m² for this one", "MoO₂ ends, before relaxing and in one cell of its face, in O₂, Mo₂ at 1.1 Å, O₂ at 2.1 Å, O₂ at 2.5 Å", "MnPt ends, before relaxing and in one cell of its face, in Mn₂Pt₂, Mn₂Pt₂ at 2.2 Å", "MnPt's (101) is (111) on the fcc-like axes that are often used for it", "the potential has no spin, and was given V in place of Mn", "in the search, magnetic MnPt kept its bulk's structure throughout"], "other_endings": [], "bonding": "shortest distance across 1.94 Å (Mn–O, the film's atom first); contacts within 1.17 times their covalent radii and 0.7 Å of both atoms' shortest: Mn–O 7.4 per nm² at 1.94–2.15 Å, Pt–O 3.7 per nm² at 2.07 Å, Pt–Mo 3.7 per nm² at 3.22 Å", "magnetism": ["bulk MnPt is antiferromagnetic, with 4.0 µB on Mn, which came lowest from 6 collinear starts in VASP's r²SCAN before it was relaxed, by 72 meV for each magnetic atom; longer and non-collinear orders weren't tried, and the real crystal's may differ", "in our DFT code's spheres, which differ from VASP's, its magnetic atoms nearest the interface have 3.3 to 3.9 µB on Mn, against 4.2 µB on Mn at the bare face; inside the slab they have 4.0 µB on Mn", "MnPt's cells are counted as magnetic ones, and its slab's moments needn't cancel", "with spins started as in the bulk, the joined cell has −0.9 µB, and its parts 0.0"], "moments_of_the_structures_atoms_bohr_magnetons": [-0.0, 0.0, -0.0, 0.0, 0.0, -0.0, -0.0, -0.0, 0.0, 0.03, -0.0, 0.0, -0.0, 0.0, -0.05, 0.01, 0.01, 0.0, 0.01, -0.0, -0.0, 0.02, -0.01, 0.01, 0.01, -0.01, -0.09, -0.28, 0.03, -0.04, 4.19, 0.0, -4.19, -0.0, 4.05, 0.0, -4.04, -0.0, 4.04, 0.0, -4.03, -0.0, 4.05, 0.01, -4.03, -0.0, 4.03, 0.01, -3.89, 0.02, 3.26, 0.04, -3.89, 0.03], "structure": {"cell_A": [[5.534, 0.0, 0.0], [-2.699, 4.871, 0.0], [0.0, 0.0, 38.4]], "symbols": "O O Mo Mo O O O O Mo Mo O O O O Mo Mo O O O O Mo Mo O O O O Mo Mo O O Mn Pt Mn Pt Mn Pt Mn Pt Mn Pt Mn Pt Mn Pt Mn Pt Mn Pt Mn Pt Mn Pt Mn Pt", "substrate_atoms": 30, "positions_from_the_learned_potential_A": [[0.16, 0.01, 7.04], [-0.85, 2.7, 7.34], [4.91, 1.09, 8.39], [-1.97, 3.77, 8.49], [3.24, 1.94, 9.25], [1.83, 4.24, 9.32], [0.45, 1.83, 9.71], [-0.8, 4.43, 9.78], [2.06, 1.38, 10.8], [0.75, 3.48, 10.87], [3.64, 0.44, 11.75], [2.39, 3.04, 11.86], [0.96, 0.59, 12.17], [-0.49, 2.87, 12.25], [4.86, 1.04, 13.21], [-2.03, 3.83, 13.28], [3.31, 1.98, 14.18], [1.83, 4.25, 14.24], [0.44, 1.81, 14.62], [-0.82, 4.42, 14.73], [2.09, 1.4, 15.63], [0.77, 3.48, 15.7], [3.66, 0.42, 16.6], [2.45, 3.11, 16.6], [1.0, 0.65, 17.12], [-0.4, 2.88, 17.22], [4.83, 1.05, 18.08], [-2.02, 3.82, 18.14], [3.03, 1.92, 18.68], [1.69, 3.99, 19.04], [0.85, 2.67, 31.36], [3.62, 2.67, 31.36], [4.97, 0.24, 31.36], [2.2, 0.24, 31.36], [3.42, 1.15, 29.16], [0.66, 1.15, 29.16], [-0.69, 3.59, 29.16], [2.07, 3.59, 29.16], [-2.24, 4.5, 26.97], [0.53, 4.5, 26.97], [1.88, 2.06, 26.97], [-0.89, 2.06, 26.97], [0.34, 2.98, 24.78], [3.1, 2.98, 24.78], [4.45, 0.54, 24.78], [1.69, 0.54, 24.78], [2.91, 1.45, 22.59], [0.14, 1.45, 22.59], [-1.21, 3.89, 22.59], [1.56, 3.89, 22.59], [2.79, 4.8, 20.39], [0.02, 4.8, 20.39], [1.37, 2.37, 20.39], [4.13, 2.37, 20.39]], "relaxed_positions_A": [[0.16, 0.01, 7.04], [-0.85, 2.7, 7.34], [4.91, 1.09, 8.39], [-1.97, 3.77, 8.49], [3.24, 1.94, 9.25], [1.83, 4.24, 9.32], [0.45, 1.83, 9.71], [-0.8, 4.43, 9.78], [2.06, 1.38, 10.8], [0.75, 3.48, 10.87], [3.64, 0.44, 11.75], [2.39, 3.04, 11.86], [0.96, 0.59, 12.17], [-0.49, 2.87, 12.25], [4.86, 1.04, 13.21], [-2.03, 3.83, 13.28], [3.3, 1.97, 14.16], [1.83, 4.25, 14.25], [0.43, 1.81, 14.64], [-0.82, 4.41, 14.74], [2.1, 1.4, 15.63], [0.77, 3.47, 15.71], [3.68, 0.46, 16.55], [2.49, 3.11, 16.6], [1.04, 0.65, 17.14], [-0.38, 2.91, 17.23], [4.83, 1.04, 18.0], [-2.06, 3.84, 18.15], [3.16, 1.94, 18.74], [1.66, 4.13, 19.02], [0.51, 2.82, 31.56], [3.28, 2.82, 31.56], [4.63, 0.39, 31.56], [1.86, 0.39, 31.56], [3.08, 1.3, 29.36], [0.32, 1.3, 29.36], [-1.03, 3.74, 29.36], [1.74, 3.74, 29.36], [-2.57, 4.65, 27.17], [0.19, 4.65, 27.17], [1.54, 2.21, 27.17], [-1.23, 2.21, 27.17], [0.04, 3.11, 24.96], [2.8, 3.11, 24.97], [4.16, 0.68, 24.95], [1.39, 0.67, 24.96], [2.63, 1.59, 22.76], [-0.12, 1.58, 22.76], [-1.49, 3.98, 22.75], [1.31, 4.0, 22.75], [2.54, 4.9, 20.56], [-0.38, 4.93, 20.67], [1.15, 2.52, 20.35], [3.99, 2.38, 20.58]], "largest_force_eV_per_A": 0.069}, "run_times": ["structure search with the learned potential PET-MAD and D3 (54 atoms): 111 s on 16 vCPUs (AMD EPYC).", "r²SCAN+rVV10 relaxation of a slab in our DFT code, 3 runs (24 to 54 atoms): 70 to 1,451 s each on 16 vCPUs (AMD EPYC).", "r²SCAN+rVV10 single point of a slab in our DFT code (54 atoms): 1,509 s on 16 vCPUs (AMD EPYC).", "r²SCAN+rVV10 single point of a slab in our DFT code, 2 runs (24 to 30 atoms): 45 to 76 s each on 16 vCPUs (AMD EPYC)."]}